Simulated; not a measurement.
{"formula": "LiN3", "space_group": "C2/m", "property": "relaxed structure and ground state", "method": {"name": "PBE+D3", "program": "dft", "in_general": "The crystal is relaxed with density functional theory in a plane-wave PAW code, using PBE+D3, with spin. That is PBE, a GGA functional, with the D3(BJ) correction for dispersion forces. DFT starts from a learned potential's guess (PET-MAD or PET-OMat) where that lies near the starting structure, and from the starting structure too where the guess goes far. A few collinear magnetic orders are tried wherever a moment survives, and the relaxation keeps the starting symmetry unless such an order lowers it. All this is at 0 K, for perfectly ordered crystals, without zero-point energy, spin–orbit coupling or a Hubbard U."}, "values": {"volume_Å3_per_atom": 10.81, "density_g_per_cm3": 1.88, "formation_energy_eV_per_atom": -0.182, "band_gap_eV": 3.6, "least_direct_gap_eV": 4.08, "magnetic_order": "none"}, "structure": {"cell": {"a": 5.552, "b": 3.295, "c": 4.925, "beta": 106.3}, "sites": [["Li", "2a", 0, 0, 0], ["N", "2d", 0, 0.5, 0.5], ["N", "4i", 0.3901, 0, 0.2574]], "relaxed_in": "PBE+D3", "starting_structure": "a calculated one from the Materials Project", "before_relaxation": {"space_group": "C2/m", "cell": {"a": 5.503, "b": 3.269, "c": 4.84, "beta": 104.78}, "sites": [["Li", "2a", 0, 0, 0], ["N", "2d", 0, 0.5, 0.5], ["N", "4i", 0.3846, 0, 0.2592]]}}, "notes_on_the_results": {"notes": ["Relaxed LiN₃: space group C2/m, 4 atoms in the primitive cell, 10.81 Å³ per atom, 1.88 g/cm³", "Neighbours: Li has 6 N (2 at 2.18 and 4 at 2.26 Å) [LiN₆ octahedron, angles 87 to 93°]. N1 has 2 N at 1.18 Å (180° apart). N2 has 1 N at 1.18 Å and 3 Li (1 at 2.18 and 2 at 2.26 Å). The shortest Li–Li distance is 3.23 Å.", "Formation energy: −0.182 eV per atom, from bcc Li (space group Im-3m) and N₂ molecules.", "Magnetism: no moments survive from a start with parallel spins.", "Band gap (PBE+D3): 3.60 eV, indirect, from the zone-boundary point k = (0, 0, 0.5) to the zone-boundary point k = (1, 0, −0.5). The least direct gap is 4.08 eV, at the zone-boundary point k = (0.5, 0.5, −0.5). Here k is in the reciprocal axes of the conventional cell."]}, "run_times": {"this_calculation": ["PBE+D3 single point, 2 runs (4 atoms): 3 s (196 k-points, spin-polarised) and 4 s (968 k-points) on 4 vCPUs (AMD EPYC).", "PBE+D3 relaxation (4 atoms, 196 k-points, 8 steps): 5 s on 4 vCPUs (AMD EPYC).", "PBE+D3 single point with band energies, 3 runs (4 atoms, 196 k-points): from 3 s (bands at 54 k-points) to 4 s (bands at 357 k-points) on 4 vCPUs (AMD EPYC), summing to 10 s.", "s-dftd3, D3 dispersion energies at several volumes (4 atoms): 1 s on 4 vCPUs (AMD EPYC).", "Together these used 92 vCPU-seconds."]}}